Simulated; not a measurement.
{"formula": "Y5Zn2In", "space_group": "I4/mcm", "property": "Bader charges", "method": {"name": "r²SCAN, with Bader's analysis of an all-electron density by linearised augmented plane waves (LAPW), on the structure that was relaxed by PAW", "program": "The DFT code, after a first analysis in the DFT code", "known_error": "LAPW is used since a first analysis by PAW showed a very flat density between the atoms. There a small change of the density can create, remove or multiply the electrons outside the atoms, and the DFT code warns that even a small error or strain can change an atom's charge by over 1 e. We give no figure for LAPW's own error, and these values are for one functional, one volume and one k-mesh, and for its default basis. A larger basis can still change or remove a faint maximum."}, "notes": ["Sites are numbered by element in the order of the structure's list, and are given only where an element's atoms differ by 0.05 e or more.", "A Bader charge is not an oxidation state: in a salt it's usually smaller, and in an alloy it also counts how the atoms share the space.", "Our own script averages the atoms' charges, and gives any maximum of the density on a bond between two like atoms of a non-metal or metalloid to those atoms.", "Electrons between the atoms, as in an electride, count as an atom's unless the density has a maximum there."], "caution": "The crystal's structure or ground state is in some doubt; see the notes after the results.", "values": {"mean_charges_e": {"Y": 1.34, "Zn": -2.04, "In": -2.53}, "charges_of_unlike_sites_e": {"Y1": 1.46, "Y2": 1.31}, "mean_basin_volumes_Å3": {"Y": 20.3, "Zn": 32.6, "In": 45.5}, "electrons_outside_the_atoms_per_formula_unit": 0.11}, "structure": {"cell": {"a": 8.019, "c": 13.286}, "sites": [["Y", "4c", 0, 0, 0], ["Y", "16l", 0.1608, 0.6608, 0.1441], ["Zn", "8h", 0.3711, 0.8711, 0], ["In", "4a", 0, 0, 0.25]], "relaxed_in": "r²SCAN", "starting_structure": "a calculated one from the Alexandria database"}, "ground_state": {"method": "r²SCAN", "program": "dft", "energy_above_hull_meV_per_atom": 13, "magnetic_order": "ferromagnetic", "kind_of_order_is_decided_in_this_method": false}, "notes_on_the_results": {"notes": ["The density has maxima away from the nuclei, whose 0.11 electrons per formula unit belong to no atom.", "Those maxima are faint: on the way to a nearby nucleus the density falls by at most 0.59%. The charges of a formula unit's atoms add up to the electrons outside the atoms, and so depend on them too.", "No other run in this record confirms LAPW's figures.", "The LAPW run was spin-polarised, and its cell of 16 atoms ended with an absolute magnetisation of 2.19 μB, for the first analysis's 2.17. Its warning lost_moment compares with the moments that it began with.", "The remaining notes are on the crystal's structure and ground state.", "The magnetic order is undecided, since a rougher run with opposed spins, which are slight within the atomic spheres, ended near or below parallel spins and wasn't followed up. DFT often gives a metal weak moments that the real one lacks, so this one's may not be real."]}, "run_times": {"this_property": ["r²SCAN single point with Bader charges (16 atoms, 200 k-points, spin-polarised): 57 s on 16 vCPUs (AMD EPYC).", "r²SCAN all-electron LAPW single point with Bader charges (16 atoms, 200 k-points, spin-polarised): 10 min on 4 vCPUs (Intel Xeon).", "Together these used 56 vCPU-minutes."]}}